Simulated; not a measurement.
{"formula": "Rb2PuCl5", "space_group": "Pnma", "property": "Bader charges", "method": {"name": "r²SCAN+U (U = 1 eV on Pu), with Bader's analysis of the density", "program": "our DFT code", "known_error": "In our tests on over 100 crystals, our DFT code's and VASP's mean charges of an element differed by 0.01 e in the median, and by about 0.3 e at most, in perchlorates, where our DFT code's match a calculation with all the electrons."}, "notes": ["A Bader charge is not an oxidation state: in a salt it's usually smaller, and in an alloy it also counts how the atoms share the space.", "Our own script averages the atoms' charges, and gives any maximum of the density on a bond between two like atoms of a non-metal or metalloid to those atoms.", "The values leave out spin–orbit coupling.", "The remaining notes are on the crystal's structure and ground state.", "With spin–orbit coupling a gap in r²SCAN+U is usually too narrow, so it needn't be nearer the real one than the gap without.", "r²SCAN+U can choose the wrong magnetic order, or give one to a crystal that really has none."], "caution": "The crystal's structure or ground state is in some doubt; see the notes after the results.", "values": {"mean_charges_e": {"Rb": 0.87, "Pu": 2.08, "Cl": -0.76}, "mean_basin_volumes_Å3": {"Rb": 27.5, "Pu": 20.4, "Cl": 33.2}}, "structure": {"cell": {"a": 13.132, "b": 8.994, "c": 8.18}, "sites": [["Rb", "8d", 0.1692, 0.0066, 0.0603], ["Pu", "4c", 0.0028, 0.25, 0.5654], ["Cl", "4c", 0.0102, 0.25, 0.9081], ["Cl", "4c", 0.1794, 0.25, 0.3855], ["Cl", "4c", 0.3009, 0.25, 0.8473], ["Cl", "8d", 0.0714, 0.5403, 0.6651]], "relaxed_in": "r²SCAN+U (U = 1 eV on Pu)", "starting_structure": "a measured one from the Crystallography Open Database"}, "ground_state": {"method": "r²SCAN+U", "program": "our DFT code", "energy_above_hull_meV_per_atom": 0, "magnetic_order": "ferromagnetic", "kind_of_order_is_decided_in_this_method": false}, "notes_on_the_results": {"notes": ["The remaining notes are on the crystal's structure and ground state.", "The crystal's relaxation moved far from the starting structure.", "The ground state's moments on plutonium are the spins alone, without the orbital moments that spin–orbit coupling brings. The real moments on plutonium, and their order, may be quite different, or they may vanish.", "The magnetic order is undecided, since the lowest states are too close to rank with confidence.", "The ground state's band edges weren't searched for again with spin–orbit coupling, so its gap with that may be too wide."]}, "run_times": {"this_property": ["Our DFT code, r²SCAN+U single point with Bader charges (32 atoms, 54 k-points, spin-polarised): 2.2 min on 16 vCPUs (AMD EPYC)."]}}